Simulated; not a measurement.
{"formula": "PbTe3", "space_group": "P4/mmm", "property": "surface energy and work function", "of": {"face": "(0 0 1)", "termination": "half a plane of PbTe, with 2 Te at 3.22 Å beneath it as cut"}, "method": {"name": "r²SCAN+rVV10 on a slab", "program": "dft", "known_error": "In our r²SCAN tests, work functions were 0.2 eV too low on average and up to 0.7 (37 faces of 16 crystals), and five elements' mean surface energies within 21% of measurement; compounds' are untested."}, "notes": ["The surface stress is rough: in our test on one face of a metal, it went from 0.8 to 1.9 N/m with the mesh and the thickness.", "The cut leaves half of one plane on each side, and a face that ends in a whole plane can have very different values.", "The cut breaks 14.6 Pb–Te (3.21 to 3.22 Å) and 4.9 Te–Te (3.22 Å) bonds per nm², for the two new faces together.", "The slab is bare and stoichiometric. A learned potential (PET-OMat) chose its cut and starting positions, from which r²SCAN+rVV10 relaxed it, with its middle held. A reconstruction may have been missed, and no other thickness was tried.", "The values leave out spin–orbit coupling."], "caution": "Some of these results are doubtful; see the notes after them.", "structure": {"cell": {"a": 4.534, "c": 6.442}, "sites": [["Pb", "1a", 0, 0, 0], ["Te", "1b", 0, 0, 0.5], ["Te", "1c", 0.5, 0.5, 0], ["Te", "1d", 0.5, 0.5, 0.5]], "relaxed_in": "r²SCAN+rVV10", "starting_structure": "a calculated one from the Alexandria database", "slab": {"atoms": 16, "thickness_A": 12.9, "surface_cell": {"a": 4.53, "b": 9.07, "gamma": 90.0}}}, "values": {"surface_energy_J_per_m2": 0.4, "work_function_eV": 4.58, "tensile_surface_stress_averaged_over_directions_N_per_m": 1.8, "outer_atoms_move_out_from_slab_middle_A": {"Pb": -0.18, "Te": -0.31}}, "ground_state": {"method": "r²SCAN+rVV10", "program": "dft", "energy_above_hull_meV_per_atom": 63, "magnetic_order": "none"}, "notes_on_the_results": {"notes": ["The atoms of so soft a crystal can stay where the learned potential left them, with forces under the limit, so the outer atoms' moves are unsure.", "Another cut of this face gives 0.36 J/m², as the mean of its two sides."]}, "run_times": {"this_property": ["The learned potential PET-OMat, first guess at the structure, which DFT may not use (4 atoms): 7 s on 4 vCPUs (Intel Xeon).", "The learned potential PET-OMat, screening and relaxations of candidate slabs, 3 runs (at most 112 atoms): from 23 s (1 face) to 2.2 min (13 faces) on 16 vCPUs (Intel Xeon), summing to 3.0 min.", "r²SCAN+rVV10 relaxation in a fixed cell, 4 runs (cell with vacuum): from 9 s (8 atoms, 64 k-points, 5 steps) to 1.9 min (48 atoms, 18 k-points, 6 steps) on 16 vCPUs (AMD EPYC), summing to 4.2 min.", "r²SCAN+rVV10 single point (24 atoms, 81 k-points, cell with vacuum): 5 s on one H100 GPU.", "r²SCAN+rVV10 single point, 6 runs: from 15 s (4 atoms, 1,584 k-points) to 2.4 min (20 atoms, 81 k-points, cell with vacuum) on 4 vCPUs (Intel Xeon), summing to 8.0 min.", "r²SCAN+rVV10 single point (48 atoms, 36 k-points, cell with vacuum): 1.8 min on 16 vCPUs (AMD EPYC).", "r²SCAN+rVV10 relaxation in a fixed cell (16 atoms, 32 k-points, cell with vacuum, 7 steps): 54 s on 16 vCPUs (Intel Xeon).", "r²SCAN+rVV10 single point, 2 runs: 18 s (8 atoms, 792 k-points) and 41 s (16 atoms, 72 k-points, cell with vacuum) on 16 vCPUs (Intel Xeon).", "Together these used 3.4 vCPU-hours and 5 s of an H100.", "These runs were for 5 cuts of its faces together."]}}